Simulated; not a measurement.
{"formula": "Mn2VS6", "space_group": "C2/m", "property": "magnetic moments under pressure", "method": {"name": "r²SCAN+rVV10, from cells of slightly less and more volume with the shape and atoms relaxed, at 0 K", "program": "dft", "known_error": "In our tests of r²SCAN on three strongly magnetic metals, the net moment's fall with pressure was within 12% of the measured one in two of them, but three times too small in YFe₂, and in 29 crystals whose d ln m/d ln V was 1 or more, another meta-GGA found no magnetic order in half, and typically differed by a factor of two in the rest."}, "notes": ["Its molecules, chains or layers are only weakly bound to one another, so the modulus, and any slope per GPa, is rough.", "The remaining notes are on the crystal's structure and ground state.", "Without a U, r²SCAN+rVV10 can turn an insulating sulfide or selenide with moments into a metal, as r²SCAN did GaV₄S₈ in our tests, though most such metals had no gap in HSE06 either.", "r²SCAN+rVV10 can give a metal moments that are too large, or that the real one lacks, and can choose the wrong order."], "caution": "The crystal's structure or ground state is in some doubt; see the notes after the results.", "structure": {"cell": {"a": 15.061, "b": 3.283, "c": 6.98, "beta": 108.53}, "sites": [["Mn", "4i", 0.3358, 0, 0.6735], ["V", "2a", 0, 0, 0], ["S", "4i", 0.1663, 0, 0.0937], ["S", "4i", 0.1721, 0, 0.567], ["S", "4i", 0.4976, 0, 0.7542]], "relaxed_in": "r²SCAN+rVV10", "starting_structure": "a calculated one from the Alexandria database"}, "values": {"log_moment_slope_with_log_volume": 0.31, "hydrostatic_bulk_modulus_GPa": 30.8}, "ground_state": {"method": "r²SCAN+rVV10", "program": "dft", "energy_above_hull_meV_per_atom": 35, "magnetic_order": "antiferromagnetic", "kind_of_order_is_decided_in_this_method": false}, "notes_on_the_results": {"notes": ["With 2% less and more volume (steps of 0.02 in ln V), and the shape and atoms relaxed, in the same magnetic order, the pressure changes by +0.68 and −0.55 GPa, which is a bulk modulus of 30.8 GPa. Each 1% of volume changes a by 0.50%, b by 0.14% and c by 0.52%, and the angles too.", "The integral of the spin density's size, which is 0.89 μB per atom, changes by −0.64% when squeezed and by +0.60% when stretched, so d ln m/d ln V is 0.31.", "The remaining notes are on the crystal's structure and ground state.", "The magnetic order is undecided, since the lowest states are too close to rank with confidence."]}, "run_times": {"this_property": ["r²SCAN+rVV10 relaxation in a fixed cell, 9 runs (18 atoms, 300 k-points, spin-polarised): from 18 s (2 steps) to 1.8 min (4 steps) on 16 vCPUs, summing to 8.7 min."]}}